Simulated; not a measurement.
{"formula": "Y5Zn", "space_group": "C2/m", "property": "magnetic ground state among collinear orders", "method": {"name": "r²SCAN", "program": "dft", "known_error": "On metals with no moment on V to Ni or in an f shell in our tests, it told rightly whether a magnet has a net moment or is an antiferromagnet in 4 of 7, gave moments to 7 of 18 that have no magnetic order, and made weak magnets' moments several times too large. Its competing phases and elements may have used any of our builds. Put on one zero, their energies agreed within 0.13 meV per atom in nine of ten, but about one magnetic run in fifty ended in another state."}, "notes": ["The moments are spins alone, and a site's is that within a sphere whose radius is about 0.4 of its atom's shortest bond.", "A label such as Y1 counts that element's sites, in the structure's order.", "r²SCAN can give a metal moments that are too large, or that the real one lacks, and can choose the wrong order."], "caution": "Some of these results are doubtful; see the notes after them.", "structure": {"cell": {"a": 12.411, "b": 3.67, "c": 8.606, "beta": 113.31}, "sites": [["Y", "2a", 0, 0, 0], ["Y", "4i", 0.3315, 0, 0.2075], ["Y", "4i", 0.3635, 0, 0.6334], ["Zn", "2c", 0, 0, 0.5]], "relaxed_in": "r²SCAN", "starting_structure": "a calculated one from the Alexandria database"}, "values": {"magnetic_order": "antiferromagnetic", "kind_of_order_is_decided_in_this_method": true, "net_moment_μB_per_formula_unit": 0.0, "site_moments_μB": {"Y1": [0.3, -0.3], "Y2": [0.07, -0.07], "Y3": [0.05, -0.05]}, "list_of_orders": [{"order": "the ground state's order (spins opposed in none of the Y1–Y1 pairs at 3.68 Å and all at 6.43 Å)", "energy_meV_per_magnetic_atom": -8.5}, {"order": "parallel spins", "energy_meV_per_magnetic_atom": 0}, {"order": "spins opposed in half of the Y1–Y1 pairs at 3.68 Å and 1/4 at 6.43 Å", "energy_meV_per_magnetic_atom": 2.0}, {"order": "spins opposed in half of the Y1–Y1 pairs at 3.68 Å and 3/4 at 6.43 Å", "energy_meV_per_magnetic_atom": 10.1}]}, "ground_state": {"method": "r²SCAN", "program": "dft", "energy_above_hull_meV_per_atom": 53}, "notes_on_the_results": {"notes": ["By their coarse meshes of k-points, the list's energies can be several meV off.", "Spins are parallel out to 3.67 Å, and opposed in all of the Y1–Y1 pairs at 6.47 Å and in none at 7.34 Å.", "This is the lowest state found from eight collinear starts. The list's distances and energies, per magnetic atom, are from rougher runs with fewer k-points, on the structure relaxed from parallel spins. With the two compared states relaxed and with the full k-points, this state lies 12.1 meV per magnetic atom below parallel spins. The list leaves out the state without moments, which lies at +18.9. The atoms that count as magnetic here are 1/5 of the Y."]}}